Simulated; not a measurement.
{"formula": "Ca4BiNTe", "space_group": "Cmcm", "property": "Bader charges", "method": {"name": "r²SCAN+rVV10, with Bader's analysis of the density", "program": "our DFT code", "known_error": "In our tests on over 100 crystals, our DFT code's and VASP's mean charges of an element differed by 0.01 e in the median, and by about 0.3 e at most, in perchlorates, where our DFT code's match a calculation with all the electrons."}, "notes": ["Sites are numbered by element in the order of the structure's list, and are given only where an element's atoms differ by 0.05 e or more.", "A Bader charge is not an oxidation state: in a salt it's usually smaller, and in an alloy it also counts how the atoms share the space.", "Our own script averages the atoms' charges, and gives any maximum of the density on a bond between two like atoms of a non-metal or metalloid to those atoms.", "The values leave out spin–orbit coupling.", "The remaining notes are on the crystal's structure and ground state.", "Without spin–orbit coupling, the gap in r²SCAN+rVV10 of a compound of Pb, Bi or Po can be far wider than the real one, as it is in PbTe and Bi₂Te₃.", "With spin–orbit coupling a gap in r²SCAN+rVV10 is usually too narrow, so it needn't be nearer the real one than the gap without."], "values": {"mean_charges_e": {"Ca": 1.4, "Bi": -2.01, "N": -2.04, "Te": -1.57}, "charges_of_unlike_sites_e": {"Ca1": 1.43, "Ca2": 1.43, "Ca3": 1.38}, "mean_basin_volumes_Å3": {"Ca": 14.5, "Bi": 55.4, "N": 19.2, "Te": 50.7}}, "structure": {"cell": {"a": 6.768, "b": 15.988, "c": 6.774}, "sites": [["Ca", "4c", 0, 0.0943, 0.25], ["Ca", "4c", 0, 0.4029, 0.25], ["Ca", "8d", 0.25, 0.25, 0], ["Bi", "4c", 0, 0.8936, 0.25], ["N", "4c", 0, 0.2515, 0.25], ["Te", "4c", 0, 0.6067, 0.25]], "relaxed_in": "r²SCAN+rVV10", "starting_structure": "a calculated one from the Alexandria database"}, "ground_state": {"method": "r²SCAN+rVV10", "program": "our DFT code", "energy_above_hull_meV_per_atom": 28, "magnetic_order": "none"}, "run_times": {"this_property": ["Our DFT code, r²SCAN+rVV10 single point with Bader charges (14 atoms, 120 k-points): 33 s on 4 vCPUs (AMD EPYC)."]}}